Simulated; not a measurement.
{"formula": "Y7Sc", "space_group": "Fm-3m", "property": "Bader charges", "method": {"name": "r²SCAN, with Bader's analysis of the density", "program": "our DFT code", "known_error": "In our tests on over 100 crystals, our DFT code's and VASP's mean charges of an element differed by 0.01 e in the median, and by about 0.3 e at most, in perchlorates, where our DFT code's match a calculation with all the electrons."}, "notes": ["Sites are numbered by element in the order of the structure's list, and are given only where an element's atoms differ by 0.05 e or more.", "A range is over the atoms of one site, which the magnetic order or its distortion makes unlike.", "A Bader charge is not an oxidation state: in a salt it's usually smaller, and in an alloy it also counts how the atoms share the space.", "Our own script averages the atoms' charges, and gives any maximum of the density on a bond between two like atoms of a non-metal or metalloid to those atoms.", "Electrons between the atoms, as in an electride, count as an atom's unless the density has a maximum there."], "caution": "The crystal's structure or ground state is in some doubt; see the notes after the results.", "values": {"mean_charges_e": {"Y": 0.19, "Sc": -0.73}, "charges_of_unlike_sites_e": {"Y1": 0.03, "Y2": {"from": 0.18, "to": 0.26}}, "mean_basin_volumes_Å3": {"Y": 31.4, "Sc": 36.9}, "electrons_outside_the_atoms_per_formula_unit": 0.64}, "structure": {"cell": {"a": 10.166}, "sites": [["Y", "4a", 0, 0, 0], ["Y", "24d", 0, 0.25, 0.25], ["Sc", "4b", 0.5, 0.5, 0.5]], "relaxed_in": "r²SCAN", "starting_structure": "a calculated one from the Alexandria database"}, "ground_state": {"method": "r²SCAN", "program": "our DFT code", "energy_above_hull_meV_per_atom": 76, "magnetic_order": "antiferromagnetic"}, "notes_on_the_results": {"notes": ["The density has maxima away from the nuclei, whose 0.64 electrons per formula unit belong to no atom.", "The basins leave out 2% of the cell, where the density is under 0.001 electrons per bohr³ or belongs to no atom.", "The remaining notes are on the crystal's structure and ground state.", "Only some starts reach its moments, and DFT often gives such a metal moments that the real one lacks, so this one's may not be real.", "In its magnetic order, a distortion strains the crystal by up to 0.2%, which is averaged out in the structure that is given."]}, "run_times": {"this_property": ["Our DFT code, r²SCAN single point with Bader charges (16 atoms, 196 k-points, spin-polarised): 74 s on 16 vCPUs (AMD EPYC)."]}}